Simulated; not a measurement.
{"formula": "HfTiNb2", "space_group": "F-43m", "property": "plasma frequency and Fermi velocity", "method": {"name": "r²SCAN", "program": "The DFT code and BoltzTraP2 26.3.1", "known_error": "In our tests on 28 metals, its plasma frequencies missed the measured ones by 13% in the median and were mostly too high, most of all in the magnets Fe and FeSn, at 1.7 and 2.6 times the measured."}, "notes": ["BoltzTraP2 interpolated the bands from 104 irreducible k-points. The sums over the Fermi surface are at 300 K, without spin–orbit coupling. The plasma frequency is Drude's, unscreened. All electrons are taken to have one mean free path λ, which isn't calculated. Correlations that make electrons heavier are left out.", "These are the figures of the magnetic order that is given, and can change much with that order.", "The remaining notes are on the crystal's structure and ground state.", "r²SCAN can give a metal moments that are too large, or that the real one lacks, and can choose the wrong order."], "structure": {"cell": {"a": 6.719}, "sites": [["Hf", "4a", 0, 0, 0], ["Ti", "4c", 0.25, 0.25, 0.25], ["Nb", "4b", 0.5, 0.5, 0.5], ["Nb", "4d", 0.75, 0.75, 0.75]], "relaxed_in": "r²SCAN", "starting_structure": "a calculated one from the Open Quantum Materials Database"}, "values": {"plasma_frequency_eV": 5.79, "rms_fermi_velocity_1e5_m_per_s": 4.53, "resistivity_times_mean_free_path_1e-16_ohm_m2": 7.06, "spin_polarisation_of_current_percent": 23}, "ground_state": {"method": "r²SCAN", "program": "dft", "energy_above_hull_meV_per_atom": 79, "magnetic_order": "ferromagnetic"}, "notes_on_the_results": {"notes": ["The mean plasma frequency is 4.55 eV for the majority spin and 3.58 eV for the minority spin, which add in squares. In these sums the two spins have 0.79 and 0.39 states per eV and atom, with root-mean-square velocities of 4.35 and 4.88 × 10⁵ m/s. With one relaxation time, the current's spin polarisation is 23%, in favour of the majority spin."]}, "run_times": {"this_property": ["r²SCAN single point with band energies, 2 runs (4 atoms, 3,456 k-points, spin-polarised): 99 s (bands at 45 k-points) and 1.8 min (bands at 104 k-points) on 4 vCPUs (Intel Xeon).", "r²SCAN single point with band energies (4 atoms, 3,456 k-points, bands at 320 k-points, spin-polarised): 16 s on 16 vCPUs (AMD EPYC).", "BoltzTraP2, band interpolation and Boltzmann transport, 2 runs (4 atoms): 14 s (12 bands, 45 irreducible k-points) and 14 s (11 bands, 104 irreducible k-points) on 4 vCPUs (Intel Xeon).", "Together these used 20 vCPU-minutes."]}}